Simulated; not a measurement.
{"formula": "ScS", "space_group": "P6_3/mmc", "property": "electron–phonon coupling and superconductivity", "method": {"name": "Harmonic phonons and their coupling to the electrons by linear response in r²SCAN, without spin–orbit coupling, and then the isotropic Eliashberg equations, with an assumed μ* of 0.13, the conventional value (arXiv:cond-mat/9604124), which we take at the phonons' root mean square energy", "program": "dft", "known_error": "In our tests on 39 superconductors it gave 0.3 to 5.5 times the measured transition temperature, and typically 1.3 times, on 20 its λ was typically 1.5 times the value inferred from experiment, and a few metals that hardly superconduct, or don't, got transitions of up to 12 K."}, "notes": ["The mesh of phonons stands for a supercell 12 Å wide. The electrons' smearing of 0.4 eV, with which the phonons were calculated, can hide a weak charge-density wave. For the sums over the Fermi surface, the phonons and their coupling were interpolated onto a much denser mesh.", "With an eighth of the points on the mesh for the Fermi surface, λ comes out within 1%. The full mesh's density of states is within 3% of the converged one. The phonons' own mesh wasn't refined. At q = (0, 0, 0.5) and q = (0.5, 0, 0.5) in the reciprocal axes of the cell that is given, where a distortion would double the primitive cell, the phonons are merely interpolated, so an instability there could be missed.", "A transition temperature of zero means that none was found down to 0.1 K."], "values": {"electron_phonon_coupling_lambda": 0.3, "lambda_by_the_element_that_moves": {"Sc": 0.19, "S": 0.1}, "three_lowest_branches_share_of_lambda_percent": 19, "most_strongly_coupled_share_of_the_zone_that_gives_half_of_lambda_percent": 38, "superconducting_temperature_K": 0.0, "superconducting_temperature_at_other_mu_star_K": {"0.10": 0.1, "0.16": 0}, "superconducting_temperature_anisotropic_K": 0.0, "sommerfeld_coefficient_with_phonon_enhancement_mJ_per_K2_per_mol_of_formula_units": 2.4, "states_of_both_spins_at_fermi_level_per_eV_per_atom": 0.39, "plasma_energy_eV": 2.8, "root_mean_square_fermi_speed_1e6_m_per_s": 0.37, "coupling_weighted_logarithmic_mean_phonon_energy_meV": 23, "coupling_weighted_root_mean_square_phonon_energy_meV": 26, "lambda_times_mean_square_phonon_energy_meV2": 200, "phonon_energy_below_which_half_of_lambda_lies_meV": 22, "highest_phonon_energy_meV": 46}, "measured": ["Measured on ScS (Fm-3m): Sommerfeld coefficient 2.58 mJ/(K² mol of atoms) (below 9 K, from the specific heat, on a polycrystal).", "Measured on ScS (rocksalt, Fm-3m): electron–phonon coupling constant 0.61 (ceramic, by McMillan's formula, specific heat with McMillan formula).", "Measured on ScS (Fm-3m): superconducting temperature 4.8 K (by specific heat, on a polycrystal)."], "structure": {"cell": {"a": 3.641, "c": 12.365}, "sites": [["Sc", "4f", "1/3", "2/3", 0.6165], ["S", "2a", 0, 0, 0], ["S", "2c", "1/3", "2/3", 0.25]], "relaxed_in": "r²SCAN", "starting_structure": "a calculated one from the Open Quantum Materials Database"}, "ground_state": {"method": "r²SCAN", "program": "dft", "energy_above_hull_meV_per_atom": 0, "magnetic_order": "none"}, "run_times": {"this_property": ["r²SCAN single point, 2 runs (8 atoms): 4 s (98 k-points) and 8 s (784 k-points) on 4 vCPUs (Intel Xeon 6975P-C).", "r²SCAN relaxation (8 atoms, 300 k-points, 2 steps): 4 s on 4 vCPUs (Intel Xeon 6975P-C).", "r²SCAN DFPT electron–phonon coupling with its ground state, Boltzmann resistivity and Eliashberg equations (8 atoms, 432 k-points, 16-point q-mesh, 8,192-point fine k- and q-mesh): 8.3 min on 60 vCPUs (Intel Xeon).", "Together these used 8.3 vCPU-hours."]}}